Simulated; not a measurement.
{"material": "amorphous SiO₂/largely crystalline HfO₂ with an oxide layer of 50% Pb and 50% Sr", "family": "dipole layers between amorphous silica and largely crystalline hafnia", "design": {"dopant": "Sr", "codopant": "Pb", "share": 50}, "added_cations_1e14_per_cm2": {"Pb": 3.63, "Sr": 3.63}, "method": "Learned potentials made this structure. NEP89 quenched the two films, and PET-MAD relaxed them, and then, with every mass set to 25 u, melted the middle of the stack at 5000 K, held it at 3200 K for 4.5 ps, cooled it to 1400 K in 9 ps and then to 100 K, and relaxed it. r²SCAN at 500 eV (PAW, Γ point, dipole correction) then relaxed it for up to 12 steps, towards 0.12 eV/Å. Atoms tagged 0 stayed where the potentials put them, and those tagged 2 moved as one body. The undoped stacks' and crystalline oxides' values were calculated beforehand in the DFT code, with the same PAW files. A threshold shift is the vacuum step of a blank, which is the same stack with a layer of HfO₂, less this stack's.", "check_against_measurements": "This method missed its check: for six elements, differences between mean shifts were 0.32 V off, where 0.25 was allowed and predicting no change gives 0.44. That supports a large change's direction, and not its size. The other quantities are unchecked. No measured shift was compared for Pb. Measured with Sr alone, in other stacks: the most negative of five caps of unknown dose (Kirsch et al., Applied Physics Letters, 2008), whose shifts were 0.25 to 0.6 V in size (Sivasubramani et al., VLSI Symposium 2007).", "limits": "There is no silicon channel, gate metal or fixed charge, and the layer was put at the interface by hand. The potentials have no explicit long-range electrostatics. PET-MAD's energies favour large dipoles more than r²SCAN's do, so it probably exaggerates differences between layers. The slab's free faces can set its gap. The melt's height is fixed by an assumed volume for each oxide, which the added thickness mostly repeats.", "note": "This is one small glass. Its step scatters from glass to glass by 0.6 to 1.2 V, depending on the layer, so only the mean of many is a prediction. A state's shares are as the DFT code divides it among the atoms, and another division would give other shares.", "zero_of_the_shifts": "The blank only adds HfO₂ to HfO₂, which should shift nothing, yet its vacuum step lies 0.26 ± 0.05 V from that of the stack with no layer, for an unknown cause. So the zero of these shifts is unsure by about that much, and those from the blank were mostly more negative than the measured ones.", "threshold_shift_of_all_cells_V": {"mean": -1.064, "standard_error": 0.081, "cells": 126, "mean_from_the_stack_with_no_layer": -0.791}, "r2SCAN": {"vacuum_step_hafnia_less_silica_eV": -1.658, "slab_gap_eV": 2.422, "highest_filled_state_shares": {"O": 0.94, "Si": 0.04, "Hf": 0.0, "Sr": 0.02, "Pb": 0.0}, "lowest_empty_state_shares": {"O": 0.38, "Si": 0.01, "Hf": 0.07, "Sr": 0.02, "Pb": 0.51}, "threshold_shift_V": 0.099, "largest_force_left_eV_per_angstrom": 0.279, "dopants": {"Pb": {"effective_coordination_number": 3.62, "oxygen_bond_angstrom": 2.389, "share_of_its_oxygens_on_Si": 0.36, "share_of_its_oxygens_on_Hf": 0.86}, "Sr": {"effective_coordination_number": 4.77, "oxygen_bond_angstrom": 2.519, "share_of_its_oxygens_on_Si": 0.87, "share_of_its_oxygens_on_Hf": 0.33}}, "Si_O_Si_bridges": 40, "oxygens_on_one_Si": 16, "O_O_bonds": 0}, "structure_from_the_learned_potentials": {"cell_angstrom": [10.5, 10.5, 29.0], "elements": "O O Si O O O O Si Si O O Si O O O Si O O Si Si Si O O Si O O O Si O O Si Si O O O O O Si Si O O O Si Si O O Si O O Si O O O O O O O O O Si O Si Si O O O O Si Si O O Si O Hf O Hf O Hf Hf O O Hf Hf O O O O Hf O O O O O O O Hf O Hf O Hf O Hf O O Hf O O Hf O O O Hf O Hf O O O O O Hf O O O Hf O O O O Hf Hf O Hf Hf Hf O O O Hf O O O O O Hf Sr Sr Sr O O Pb O Pb O Pb Pb O O Sr O O", "tags": "0111010001010011100100100000110011000100101011101110101000011010111101111122111211212222112221121111121221112222222211111211121212211212222112221111111111111111", "positions_angstrom": [[2.293, 9.936, 7.008], [7.834, 0.578, 9.852], [3.478, 1.072, 16.495], [2.731, 4.738, 10.854], [10.026, 10.475, 7.214], [8.342, 9.634, 17.921], [7.614, 9.796, 5.905], [3.198, 8.731, 6.414], [0.568, 2.601, 8.482], [3.002, 0.438, 11.967], [9.346, 1.275, 5.117], [4.003, 10.193, 11.005], [1.461, 1.271, 8.489], [9.196, 4.045, 5.248], [7.294, 6.905, 13.503], [7.201, 6.759, 9.232], [4.578, 8.779, 11.818], [6.15, 9.936, 8.06], [1.002, 10.329, 7.908], [6.68, 4.284, 11.097], [3.392, 6.002, 7.29], [3.493, 7.612, 7.567], [6.333, 9.55, 14.135], [0.441, 7.893, 5.614], [5.853, 1.203, 6.099], [0.282, 7.858, 7.256], [1.754, 5.787, 7.357], [6.083, 5.442, 6.556], [8.587, 7.447, 9.009], [5.344, 0.539, 10.558], [0.398, 6.431, 8.066], [9.341, 2.633, 6.038], [7.365, 5.528, 10.349], [5.218, 4.054, 10.442], [2.081, 8.043, 5.342], [0.166, 2.857, 6.94], [4.703, 9.292, 5.932], [4.018, 4.971, 9.886], [6.062, 10.117, 6.444], [10.09, 9.16, 5.033], [0.33, 4.333, 11.662], [6.029, 2.026, 8.56], [1.172, 4.812, 10.384], [9.2, 10.286, 5.808], [0.804, 9.484, 9.251], [1.294, 3.827, 9.129], [4.718, 8.032, 10.327], [9.614, 5.577, 7.47], [9.46, 1.209, 11.777], [6.957, 5.366, 14.011], [9.702, 2.426, 9.39], [6.267, 6.156, 7.999], [3.294, 2.629, 17.004], [4.55, 5.86, 6.089], [3.796, 9.234, 9.667], [10.116, 6.56, 5.102], [7.469, 5.895, 5.783], [5.995, 3.833, 6.56], [8.076, 2.392, 7.017], [6.301, 0.578, 9.239], [2.426, 0.526, 15.429], [9.087, 5.544, 5.894], [8.717, 1.845, 10.499], [3.85, 4.76, 8.26], [8.321, 4.547, 14.455], [6.236, 0.643, 18.522], [6.281, 7.939, 9.963], [10.252, 9.377, 14.431], [6.465, 2.39, 7.042], [7.596, 2.929, 11.051], [0.635, 6.232, 9.696], [7.394, 8.354, 14.256], [9.768, 6.328, 16.247], [1.136, 0.075, 19.786], [4.607, 0.543, 21.958], [8.099, 1.804, 23.537], [1.878, 7.444, 18.882], [1.031, 5.974, 19.699], [8.847, 7.67, 17.387], [6.345, 2.956, 23.966], [8.715, 4.25, 17.985], [4.742, 9.531, 19.291], [9.845, 4.39, 22.434], [9.168, 1.512, 18.82], [4.607, 5.792, 21.952], [9.852, 0.514, 23.911], [1.096, 0.548, 21.953], [4.601, 7.052, 23.534], [5.364, 8.804, 17.483], [9.962, 9.003, 16.015], [9.855, 8.205, 23.964], [8.103, 8.52, 22.15], [4.604, 8.519, 22.145], [9.629, 6.849, 19.154], [5.987, 5.472, 15.269], [4.6, 1.805, 23.537], [0.61, 4.31, 14.716], [8.021, 0.109, 19.704], [10.373, 2.552, 16.736], [9.586, 4.394, 16.031], [1.035, 8.751, 13.766], [1.097, 1.805, 23.535], [4.966, 0.831, 15.842], [1.096, 3.272, 22.144], [1.098, 7.056, 23.53], [9.826, 9.801, 20.334], [4.51, 5.438, 17.803], [10.392, 3.102, 18.747], [6.356, 0.514, 23.908], [4.599, 3.266, 22.142], [2.849, 5.763, 23.896], [9.852, 9.642, 22.437], [8.095, 5.798, 21.953], [2.848, 4.386, 22.431], [8.097, 3.271, 22.146], [1.091, 5.796, 21.95], [6.446, 9.526, 20.38], [2.812, 4.828, 20.24], [6.33, 4.737, 20.21], [4.583, 5.73, 19.799], [7.245, 6.62, 18.118], [2.849, 8.202, 23.962], [1.458, 2.033, 19.497], [6.457, 10.349, 16.699], [4.631, 7.602, 19.625], [6.35, 5.763, 23.91], [1.042, 4.708, 18.07], [6.349, 8.204, 23.967], [5.451, 6.846, 16.683], [6.355, 9.638, 22.439], [8.107, 0.547, 21.955], [9.743, 0.591, 16.732], [8.142, 5.424, 19.523], [6.348, 4.389, 22.436], [0.697, 10.266, 17.906], [9.847, 2.956, 23.964], [2.849, 0.513, 23.904], [8.101, 7.052, 23.538], [2.848, 2.954, 23.962], [7.922, 0.982, 15.95], [9.9, 4.436, 20.278], [1.102, 8.522, 22.14], [9.846, 5.764, 23.906], [2.852, 9.638, 22.437], [7.733, 1.071, 13.547], [9.495, 9.052, 10.413], [1.153, 1.766, 12.979], [2.9, 9.811, 20.299], [7.336, 8.04, 15.88], [1.96, 8.484, 16.89], [6.432, 4.567, 12.693], [10.4, 5.819, 13.266], [8.822, 8.963, 13.654], [3.733, 2.381, 19.247], [2.684, 4.706, 16.328], [3.487, 0.279, 17.976], [10.176, 0.52, 14.584], [3.602, 9.299, 14.029], [4.184, 6.552, 10.182], [3.904, 7.411, 15.673]]}, "structure_after_r2SCAN": {"cell_angstrom": [10.5, 10.5, 29.0], "elements": "O O Si O O O O Si Si O O Si O O O Si O O Si Si Si O O Si O O O Si O O Si Si O O O O O Si Si O O O Si Si O O Si O O Si O O O O O O O O O Si O Si Si O O O O Si Si O O Si O Hf O Hf O Hf Hf O O Hf Hf O O O O Hf O O O O O O O Hf O Hf O Hf O Hf O O Hf O O Hf O O O Hf O Hf O O O O O Hf O O O Hf O O O O Hf Hf O Hf Hf Hf O O O Hf O O O O O Hf Sr Sr Sr O O Pb O Pb O Pb Pb O O Sr O O", "tags": "0111010001010011100100100000110011000100101011101110101000011010111101111122111211212222112221121111121221112222222211111211121212211212222112221111111111111111", "positions_angstrom": [[2.293, 9.936, 7.008], [7.882, 0.569, 9.711], [3.033, 1.268, 16.092], [2.722, 4.739, 10.868], [10.026, 10.475, 7.214], [7.938, 9.947, 17.53], [7.614, 9.796, 5.905], [3.198, 8.731, 6.414], [0.568, 2.601, 8.482], [3.058, 0.45, 11.86], [9.346, 1.275, 5.117], [4.08, 10.183, 10.952], [1.461, 1.271, 8.489], [9.196, 4.045, 5.248], [6.803, 7.119, 13.158], [7.24, 6.747, 9.219], [4.583, 8.767, 11.79], [6.15, 9.936, 8.06], [1.002, 10.329, 7.908], [6.681, 4.267, 11.04], [3.392, 6.002, 7.29], [3.493, 7.612, 7.567], [6.021, 9.727, 14.165], [0.441, 7.893, 5.614], [5.853, 1.203, 6.099], [0.282, 7.858, 7.256], [1.754, 5.787, 7.357], [6.083, 5.442, 6.556], [8.633, 7.436, 9.039], [5.459, 0.513, 10.59], [0.398, 6.431, 8.066], [9.341, 2.633, 6.038], [7.405, 5.479, 10.294], [5.201, 4.052, 10.435], [2.081, 8.043, 5.342], [0.166, 2.857, 6.94], [4.703, 9.292, 5.932], [3.998, 4.971, 9.884], [6.062, 10.117, 6.444], [10.09, 9.16, 5.033], [0.269, 4.325, 11.598], [6.029, 2.026, 8.56], [1.173, 4.794, 10.361], [9.2, 10.286, 5.808], [0.816, 9.491, 9.253], [1.343, 3.8, 9.123], [4.75, 8.013, 10.302], [9.614, 5.577, 7.47], [9.408, 1.152, 11.645], [6.784, 5.61, 13.846], [9.684, 2.511, 9.347], [6.267, 6.156, 7.999], [2.825, 2.788, 16.649], [4.55, 5.86, 6.089], [3.889, 9.244, 9.611], [10.116, 6.56, 5.102], [7.469, 5.895, 5.783], [5.995, 3.833, 6.56], [8.076, 2.392, 7.017], [6.33, 0.576, 9.209], [2.019, 0.718, 14.991], [9.087, 5.544, 5.894], [8.707, 1.834, 10.391], [3.85, 4.76, 8.26], [8.296, 5.197, 14.368], [5.781, 0.949, 18.186], [6.312, 7.899, 9.972], [9.806, 9.682, 14.058], [6.465, 2.39, 7.042], [7.554, 2.877, 10.986], [0.651, 6.22, 9.687], [7.052, 8.493, 14.013], [9.829, 6.839, 16.237], [0.79, 0.205, 19.364], [4.243, 0.751, 21.548], [7.735, 2.013, 23.126], [1.422, 7.761, 18.558], [0.646, 6.197, 19.299], [8.496, 7.988, 17.148], [5.981, 3.164, 23.555], [8.415, 4.556, 17.625], [4.393, 9.714, 18.833], [9.481, 4.599, 22.024], [8.735, 1.814, 18.445], [4.243, 6.001, 21.542], [9.488, 0.723, 23.501], [0.732, 0.757, 21.543], [4.237, 7.261, 23.124], [5.148, 9.074, 17.004], [9.522, 9.299, 15.622], [9.491, 8.414, 23.554], [7.739, 8.729, 21.74], [4.24, 8.728, 21.735], [9.242, 7.102, 18.943], [5.717, 5.599, 15.032], [4.236, 2.013, 23.127], [0.568, 4.871, 14.509], [7.632, 0.387, 19.333], [10.057, 2.828, 16.386], [9.633, 4.895, 15.911], [0.578, 9.194, 13.253], [0.733, 2.014, 23.125], [4.521, 1.159, 15.406], [0.732, 3.481, 21.734], [0.734, 7.264, 23.12], [9.434, 10.043, 19.921], [4.286, 5.483, 17.457], [10.079, 3.294, 18.399], [5.992, 0.723, 23.498], [4.235, 3.475, 21.732], [2.485, 5.971, 23.486], [9.488, 9.851, 22.027], [7.731, 6.007, 21.543], [2.484, 4.594, 22.021], [7.733, 3.48, 21.736], [0.727, 6.004, 21.54], [6.078, 9.726, 19.954], [2.44, 5.046, 19.823], [5.972, 4.923, 19.848], [4.232, 5.896, 19.409], [6.9, 6.901, 17.874], [2.485, 8.411, 23.552], [1.098, 2.164, 19.098], [6.017, 10.763, 16.308], [4.286, 7.756, 19.018], [5.986, 5.972, 23.5], [0.647, 4.953, 17.643], [5.985, 8.413, 23.557], [5.199, 7.018, 16.452], [5.991, 9.847, 22.029], [7.743, 0.756, 21.545], [9.33, 0.897, 16.361], [7.794, 5.642, 19.188], [5.984, 4.598, 22.026], [0.288, 10.455, 17.493], [9.483, 3.165, 23.554], [2.485, 0.722, 23.494], [7.737, 7.261, 23.128], [2.484, 3.163, 23.552], [7.514, 1.337, 15.603], [9.57, 4.634, 19.904], [0.738, 8.731, 21.73], [9.482, 5.973, 23.496], [2.488, 9.847, 22.027], [7.395, 1.273, 13.19], [9.54, 9.057, 10.499], [1.075, 1.594, 12.76], [2.581, 10.008, 19.888], [7.157, 7.915, 15.543], [1.389, 8.524, 16.488], [6.494, 4.529, 12.646], [10.163, 6.024, 12.888], [8.399, 9.165, 13.295], [3.398, 2.57, 18.823], [2.734, 4.907, 15.673], [3.116, 0.394, 17.511], [9.72, 0.814, 14.269], [3.336, 9.366, 13.864], [4.164, 6.552, 10.173], [3.566, 7.44, 15.457]]}, "run_times": ["melt and quench of 2 cells with the learned potential PET-MAD, 64 runs (160 atoms): 3,573 to 6,079 s each on 4 vCPUs (AMD EPYC, Intel Xeon).", "r²SCAN relaxation, 128 runs (160 atoms): 104 to 586 s each on 16 vCPUs (AMD EPYC, Intel Xeon).", "HSE06 single point, 4 runs (160 atoms): 405 to 635 s each on 16 vCPUs (AMD EPYC)."]}